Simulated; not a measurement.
{"formula": "BaRuO4", "space_group": "P2_1/c", "property": "phonon spectrum", "method": {"name": "harmonic phonons by finite displacements in r²SCAN", "program": "The DFT code for the forces and phonopy 4.13 for the interpolation, with our own scripts for the force constants and sums", "known_error": "In our tests of r²SCAN on magnetic insulators, mostly with a U, the highest optical frequency at Γ, without any longitudinal shift, was typically 1% from the measured one and at worst 35% (17 crystals), and the entropy, which lacks the spins' part, up to 22% too low (4)."}, "notes": ["The force constants are from frozen waves at 8 distinct wavevectors, on a superlattice that is at least 14 Å across.", "The LO–TO splitting is from Born charges and ε∞ found by perturbation theory with PBEsol+U, on the crystal as relaxed in PBEsol+U, with a U of 3.5 eV on Ru, so the longitudinal modes and the highest frequency are less sure than the rest.", "The sums over the modes are given whether or not the crystal survives to each temperature, and leave out anharmonicity, thermal expansion and the spins' part.", "An instability between the calculated wavevectors could be missed, as could a weak one to a uniform strain.", "The Debye temperature is that of a Debye spectrum with the same mean frequency, and can lie far from the usual one, which rests on the sound waves.", "The dispersion's lines are in the reciprocal axes of the conventional cell, and run from Γ up to the wave that doubles the primitive cell. A point with * is interpolated, which is least sure for the lowest branches, and can make a real mode imaginary. At ζ = 0 the longitudinal modes have their shift for that direction.", "Wavevectors q are in the reciprocal axes of the conventional cell.", "The remaining notes are on the crystal's structure and ground state.", "r²SCAN can choose the wrong magnetic order, or give one to a crystal that really has none."], "caution": "The crystal's structure or ground state is in some doubt; see the notes after the results.", "structure": {"cell": {"a": 7.259, "b": 7.825, "c": 9.084, "beta": 126.69}, "sites": [["Ba", "4e", 0.1707, 0.1571, 0.2771], ["Ru", "4e", 0.3103, 0.6698, 0.1965], ["O", "4e", 0.1079, 0.6602, 0.6124], ["O", "4e", 0.1976, 0.5028, 0.251], ["O", "4e", 0.3222, 0.621, 0.0111], ["O", "4e", 0.4034, 0.2264, 0.1272]], "relaxed_in": "r²SCAN", "starting_structure": "a calculated one from the Alexandria database"}, "values": {"has_imaginary_modes": false, "highest_frequency_cm-1": 864, "optical_frequencies_at_gamma_cm-1": [35, 47, 50, 51, 52, 62, 62, 69, 73, 76, 76, 81, 88, 90, 93, 99, 101, 106, 110, 112, 113, 124, 125, 140, 142, 148, 153, 162, 167, 167, 173, 180, 182, 224, 228, 233, 235, 236, 241, 253, 266, 270, 271, 271, 274, 280, 281, 284, 285, 299, 319, 324, 329, 745, 754, 763, 773, 775, 782, 783, 788, 793, 803, 811, 813, 850, 850, 852, 858], "frequencies_at_zone_boundary_cm-1": {"q = (1/2, 0, 0)": [24, 35, 40, 59, 59, 64, 64, 71, 75, 78, 80, 81, 83, 84, 87, 93, 96, 99, 100, 109, 114, 119, 119, 123, 126, 128, 129, 139, 140, 144, 161, 162, 169, 176, 181, 191, 225, 228, 229, 241, 253, 253, 262, 262, 266, 269, 274, 279, 281, 289, 289, 289, 301, 310, 312, 320, 750, 753, 756, 768, 776, 779, 790, 792, 797, 799, 821, 847, 850, 852, 853, 864], "q = (0, 0, 1/2)": [28, 28, 38, 38, 46, 46, 59, 59, 63, 63, 79, 79, 81, 81, 90, 90, 92, 92, 104, 104, 114, 114, 119, 119, 124, 124, 135, 135, 151, 151, 162, 162, 170, 170, 173, 173, 225, 225, 240, 240, 241, 241, 261, 261, 271, 271, 277, 277, 280, 280, 287, 287, 311, 311, 329, 329, 749, 749, 774, 774, 776, 776, 789, 789, 802, 802, 829, 829, 852, 852, 854, 854], "q = (0, 1/2, 0)": [28, 28, 38, 38, 42, 42, 64, 64, 66, 66, 72, 72, 73, 73, 90, 90, 95, 95, 100, 100, 109, 109, 118, 118, 129, 129, 137, 137, 154, 154, 157, 157, 169, 169, 181, 181, 225, 225, 243, 243, 251, 251, 261, 261, 269, 269, 273, 273, 277, 277, 283, 283, 311, 311, 327, 327, 752, 752, 778, 778, 778, 778, 790, 790, 797, 797, 829, 829, 852, 852, 854, 854], "q = (0, 1/2, 1/2)": [29, 29, 47, 47, 57, 57, 64, 64, 69, 69, 74, 74, 77, 77, 88, 88, 98, 98, 102, 102, 114, 114, 114, 114, 123, 123, 140, 140, 154, 154, 157, 157, 166, 166, 175, 175, 232, 232, 236, 236, 246, 246, 262, 262, 266, 266, 276, 276, 281, 281, 283, 283, 316, 316, 323, 323, 758, 758, 762, 762, 776, 776, 789, 789, 819, 819, 819, 819, 851, 851, 855, 855], "q = (1/2, 0, 1/2)": [37, 37, 42, 42, 58, 58, 60, 60, 69, 69, 83, 83, 88, 88, 91, 91, 95, 95, 99, 99, 111, 111, 124, 124, 130, 130, 134, 134, 152, 152, 157, 157, 172, 172, 180, 180, 229, 229, 230, 230, 246, 246, 264, 264, 269, 269, 277, 277, 286, 286, 299, 299, 304, 304, 317, 317, 757, 757, 764, 764, 780, 780, 785, 785, 798, 798, 842, 842, 849, 849, 853, 853], "q = (1/2, 1/2, 1/2)": [43, 43, 54, 54, 65, 65, 66, 66, 70, 70, 79, 79, 83, 83, 96, 96, 100, 100, 104, 104, 108, 108, 118, 118, 124, 124, 140, 140, 149, 149, 155, 155, 174, 174, 175, 175, 230, 230, 240, 240, 246, 246, 260, 260, 273, 273, 274, 274, 287, 287, 291, 291, 306, 306, 316, 316, 755, 755, 765, 765, 778, 778, 786, 786, 801, 801, 839, 839, 851, 851, 851, 851], "q = (1/2, 1/2, 0)": [49, 49, 57, 57, 65, 65, 71, 71, 80, 80, 82, 82, 84, 84, 86, 86, 94, 94, 102, 102, 113, 113, 123, 123, 132, 132, 134, 134, 140, 140, 159, 159, 169, 169, 188, 188, 235, 235, 238, 238, 251, 251, 257, 257, 270, 270, 276, 276, 282, 282, 294, 294, 299, 299, 315, 315, 750, 750, 764, 764, 772, 772, 787, 787, 810, 810, 837, 837, 849, 849, 856, 856]}, "dispersion_cm-1": {"(ζ, 0, 0)": {"ζ = 0": [0, 0, 0, 35, 47, 50, 51, 52, 62, 65, 69, 73, 76, 81, 86, 90, 91, 93, 99, 101, 106, 112, 113, 124, 125, 140, 142, 146, 148, 153, 167, 167, 169, 173, 180, 183, 224, 229, 233, 235, 238, 253, 253, 266, 270, 271, 274, 277, 281, 284, 285, 289, 299, 319, 327, 329, 754, 754, 763, 773, 781, 782, 783, 788, 793, 803, 811, 847, 850, 852, 856, 858], "ζ = 1/4*": [21, 30, 35, 50, 52, 56, 61, 66, 70, 70, 74, 74, 80, 85, 89, 89, 90, 94, 100, 105, 106, 111, 119, 121, 123, 132, 140, 144, 145, 152, 164, 165, 167, 174, 179, 188, 226, 228, 228, 240, 243, 253, 259, 265, 266, 273, 274, 277, 280, 284, 288, 291, 297, 314, 321, 326, 751, 755, 758, 773, 775, 784, 786, 791, 796, 797, 816, 848, 850, 852, 854, 861], "ζ = 1/2": [24, 35, 40, 59, 59, 64, 64, 71, 75, 78, 80, 81, 83, 84, 87, 93, 96, 99, 100, 109, 114, 119, 119, 123, 126, 128, 129, 139, 140, 144, 161, 162, 169, 176, 181, 191, 225, 228, 229, 241, 253, 253, 262, 262, 266, 269, 274, 279, 281, 289, 289, 289, 301, 310, 312, 320, 750, 753, 756, 768, 776, 779, 790, 792, 797, 799, 821, 847, 850, 852, 853, 864]}, "(0, ζ, 0)": {"ζ = 0": [0, 0, 0, 35, 47, 50, 51, 52, 62, 62, 70, 74, 76, 76, 81, 88, 90, 93, 99, 101, 106, 110, 113, 124, 125, 136, 140, 144, 148, 153, 162, 167, 168, 173, 180, 182, 229, 232, 235, 236, 241, 253, 256, 266, 270, 271, 271, 274, 280, 281, 284, 285, 299, 322, 324, 329, 745, 763, 773, 775, 780, 783, 788, 791, 793, 803, 813, 832, 850, 852, 853, 858], "ζ = 1/4*": [14, 21, 37, 39, 45, 49, 53, 57, 61, 62, 71, 72, 72, 78, 87, 87, 93, 95, 99, 104, 107, 108, 110, 124, 128, 133, 138, 141, 150, 154, 160, 161, 170, 171, 179, 182, 226, 228, 238, 243, 245, 251, 257, 266, 270, 270, 271, 274, 278, 280, 283, 285, 303, 319, 323, 329, 747, 759, 774, 776, 779, 784, 786, 791, 793, 801, 820, 832, 851, 852, 853, 857], "ζ = 1/2": [28, 28, 38, 38, 42, 42, 64, 64, 66, 66, 72, 72, 73, 73, 90, 90, 95, 95, 100, 100, 109, 109, 118, 118, 129, 129, 137, 137, 154, 154, 157, 157, 169, 169, 181, 181, 225, 225, 243, 243, 251, 251, 261, 261, 269, 269, 273, 273, 277, 277, 283, 283, 311, 311, 327, 327, 752, 752, 778, 778, 778, 778, 790, 790, 797, 797, 829, 829, 852, 852, 854, 854]}, "(0, 0, ζ)": {"ζ = 0": [0, 0, 0, 35, 47, 50, 51, 52, 62, 62, 69, 73, 76, 81, 88, 90, 92, 93, 99, 101, 106, 110, 112, 113, 125, 137, 140, 142, 148, 153, 164, 167, 167, 173, 180, 183, 224, 229, 233, 235, 239, 253, 253, 266, 270, 271, 272, 274, 281, 284, 285, 294, 299, 319, 329, 334, 745, 754, 763, 773, 782, 783, 788, 793, 803, 804, 811, 830, 850, 852, 853, 858], "ζ = 1/4*": [16, 18, 35, 39, 42, 49, 55, 57, 58, 68, 68, 75, 77, 87, 88, 89, 92, 93, 100, 103, 108, 112, 115, 116, 126, 133, 135, 141, 147, 155, 159, 167, 167, 173, 175, 180, 224, 227, 235, 237, 241, 247, 255, 265, 270, 271, 276, 277, 281, 282, 286, 288, 305, 316, 328, 332, 746, 752, 767, 774, 778, 785, 785, 794, 798, 804, 821, 830, 851, 852, 853, 857], "ζ = 1/2": [28, 28, 38, 38, 46, 46, 59, 59, 63, 63, 79, 79, 81, 81, 90, 90, 92, 92, 104, 104, 114, 114, 119, 119, 124, 124, 135, 135, 151, 151, 162, 162, 170, 170, 173, 173, 225, 225, 240, 240, 241, 241, 261, 261, 271, 271, 277, 277, 280, 280, 287, 287, 311, 311, 329, 329, 749, 749, 774, 774, 776, 776, 789, 789, 802, 802, 829, 829, 852, 852, 854, 854]}}, "density_of_states": {"bin_width_cm-1": 50, "percent_of_modes": [5, 21, 15, 10, 8, 15, 5, 0, 0, 0, 0, 0, 0, 0, 1, 12, 5, 5]}, "mean_frequency_cm-1": 306, "mean_frequency_by_element_cm-1": {"Ba": 92, "Ru": 229, "O": 379}, "debye_temperature_of_the_mean_frequency_K": 587, "widest_gap_cm-1": 411, "branch_groups": [{"branches": 36, "range_cm-1": [0, 191], "kinetic_energy_percent": {"O": 44, "Ba": 33, "Ru": 23}}, {"branches": 20, "range_cm-1": [224, 334], "kinetic_energy_percent": {"O": 90}}, {"branches": 16, "range_cm-1": [745, 864], "kinetic_energy_percent": {"O": 88, "Ru": 12}}], "zero_point_energy_meV_per_atom": 56.9, "vibrational_free_energy_meV_per_atom": {"50 K": 56, "100 K": 52, "200 K": 36, "298 K": 10, "600 K": -105, "1000 K": -314}, "vibrational_entropy_J_per_K_mol_atoms": {"50 K": 4.1, "100 K": 10.7, "200 K": 21.1, "298 K": 28.6, "600 K": 43.8, "1000 K": 56.0}, "isochoric_heat_capacity_J_per_K_mol_atoms": {"50 K": 6.7, "100 K": 12.5, "200 K": 17.5, "298 K": 20.0, "600 K": 23.2, "1000 K": 24.2}, "isochoric_specific_heat_at_298_K_J_per_g_K": 0.397, "mean_on_site_force_constant_N_per_m": {"Ba": 84, "Ru": 691, "O": 212}, "rms_displacement_along_one_axis_at_298_K_Å": {"Ba": 0.112, "Ru": 0.109, "O": 0.155}, "rms_displacement_along_one_axis_at_0_K_Å": {"Ba": 0.041, "Ru": 0.041, "O": 0.074}, "rms_displacement_by_axis_at_298_K_Å": {"Ba": {"a": 0.117, "b": 0.106, "c": 0.106}, "Ru": {"a": 0.103, "b": 0.107, "c": 0.114}, "O": {"a": 0.148, "b": 0.156, "c": 0.147}}}, "ground_state": {"method": "r²SCAN", "program": "dft", "energy_above_hull_meV_per_atom": 2, "magnetic_order": "antiferromagnetic"}, "notes_on_the_results": {"notes": ["The optical frequencies at Γ are without the shift of the longitudinal modes, which takes none above the highest.", "The zone's boundary is listed only where a wave doubles the cell. The softest mode there has 56% of its kinetic energy on O, 26% on Ba and 18% on Ru. O moves furthest.", "The forces are those of its calculated antiferromagnetic order at 0 K.", "The remaining notes are on the crystal's structure and ground state.", "Without a U, the gap in r²SCAN of a compound with moments on an open d shell can be several times too narrow.", "The ground state leaves out spin–orbit coupling, which is strong on Ru, and can change or remove the moments, and with them the order and any gap."]}, "run_times": {"this_property": ["r²SCAN single point, 163 runs (spin-polarised): from 38 s (48 atoms, 32 k-points) to 2.9 min (96 atoms, 16 k-points) on 16 vCPUs (AMD EPYC), summing to 3.9 h.", "PBEsol+U single point, 3 runs (48 atoms, spin-polarised): from 13 s to 49 s (both of those: 18 k-points) on 16 vCPUs, summing to 87 s.", "PBEsol+U search for the lowest filling of the orbitals (48 atoms, 4 k-points, spin-polarised, light settings): 20 s on 4 vCPUs (AMD EPYC).", "PBEsol+U relaxation (48 atoms, 18 k-points, spin-polarised, 6 steps): 27 s on 16 vCPUs (AMD EPYC).", "PBEsol+U single point with band energies, 3 runs (48 atoms, 60 k-points, spin-polarised): from 35 s (bands at 15 k-points) to 75 s (bands at 59 k-points) on 16 vCPUs (AMD EPYC), summing to 2.9 min.", "PBEsol+U DFPT permittivity and Born charges with their ground state (48 atoms, 36 k-points, 144-point k-mesh for the field's response in a reduced basis, spin-polarised): 20 min on 32 vCPUs (AMD EPYC).", "phonopy, phonon spectrum and thermal properties from given force constants (24 atoms): 6 s on 4 vCPUs (AMD EPYC).", "phonopy, phonon density of states from given force constants (24 atoms): 3 s on 4 vCPUs (AMD EPYC).", "phonopy, phonon dispersion from given force constants (24 atoms): 2 s on 4 vCPUs (AMD EPYC).", "Together these used 74 vCPU-hours."]}}